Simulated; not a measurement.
{"formula": "CaCuGe2O6", "space_group": "C2/c", "property": "electric field gradients and quadrupole couplings", "method": {"name": "r²SCAN+U (U = 3 eV on Cu)", "program": "dft", "known_error": "In our tests on 74 crystals, none a known magnet or with a U, 83 quadrupole couplings lay typically 10% from the measured ones, but small ones can be far off, and in four salts with nearly degenerate d orbitals Fe's Mössbauer splittings were mostly 1.6 to 3 times too large."}, "notes": ["The gradients are for atoms at rest. Vzz is the tensor's principal value of largest size. A coupling is the size of eQVzz/h, for the isotope's tabulated quadrupole moment Q (Stone, IAEA, INDC(NDS)-0833, 2021). A site's number counts its element's sites in the structure's order.", "The gradients are those of the magnetic state, whose order, uneven filling of the orbitals or slight distortion can give a site a gradient or an asymmetry that the structure's symmetry forbids. Where it makes a site's atoms differ, the largest is given. An NQR line leaves out the hyperfine field of that order, which would split it.", "The remaining notes are on the crystal's structure and ground state.", "A crystal with this formula and space group has been made, but this one began from another, predicted structure, and needn't have the same arrangement of atoms.", "In our tests on ten oxides and oxychlorides of divalent Cu, the gap in r²SCAN with a U missed measured ones by 0.4 eV on average, and was from 1.0 too narrow to 0.4 too wide.", "r²SCAN+U can choose the wrong magnetic order, or give one to a crystal that really has none."], "caution": "Some of these results are doubtful; see the notes after them.", "values": {"sites": {"Ca": {"Vzz_1e21_V_per_m2": -2.03, "asymmetry": 0.89, "isotope": "43Ca", "quadrupole_coupling_size_MHz": 2.0, "highest_NQR_line_MHz": 0.393}, "Cu": {"Vzz_1e21_V_per_m2": 16.2, "asymmetry": 0.08, "Vzz_axis": "towards a neighbouring O", "isotope": "63Cu", "quadrupole_coupling_size_MHz": 86.4, "highest_NQR_line_MHz": 43.2}, "Ge": {"Vzz_1e21_V_per_m2": -6.56, "asymmetry": 0.15, "isotope": "73Ge", "quadrupole_coupling_size_MHz": 31.1, "highest_NQR_line_MHz": 5.17}, "O1": {"Vzz_1e21_V_per_m2": 9.78, "asymmetry": 0.75, "isotope": "17O", "quadrupole_coupling_size_MHz": 6.05, "highest_NQR_line_MHz": 1.67}, "O2": {"Vzz_1e21_V_per_m2": 9.23, "asymmetry": 0.47, "isotope": "17O", "quadrupole_coupling_size_MHz": 5.72, "highest_NQR_line_MHz": 1.65}, "O3": {"Vzz_1e21_V_per_m2": 12.2, "asymmetry": 0.43, "isotope": "17O", "quadrupole_coupling_size_MHz": 7.56, "highest_NQR_line_MHz": 2.2}}}, "structure": {"cell": {"a": 10.326, "b": 9.602, "c": 5.665, "beta": 110.34}, "sites": [["Ca", "4e", 0, 0.1042, 0.25], ["Cu", "4e", 0, 0.757, 0.25], ["Ge", "8f", 0.1961, 0.415, 0.2028], ["O", "8f", 0.1157, 0.258, 0.0881], ["O", "8f", 0.1242, 0.0911, 0.6726], ["O", "8f", 0.1397, 0.4615, 0.4554]], "relaxed_in": "r²SCAN+U (U = 3 eV on Cu)", "starting_structure": "a calculated one from the Alexandria database"}, "ground_state": {"method": "r²SCAN+U", "program": "dft", "energy_above_hull_meV_per_atom": 58, "magnetic_order": "ferromagnetic", "kind_of_order_is_decided_in_this_method": false}, "notes_on_the_results": {"notes": ["By Löwdin's projections, Cu's d orbitals hold 9.23 electrons, and dxy + dx²−y² − (dxz + dyz)/2 − dz² is +0.72, with z along the axis of Vzz. These counts move charge from anions to cations, so they compare only between sites with like neighbours, and to about 0.03 electron. A positive imbalance makes Vzz more positive, but uneven p orbitals, which aren't counted, often outweigh it.", "Where the asymmetry is near 1, Vzz's sign and axis say little.", "The remaining notes are on the crystal's structure and ground state.", "Another structure of this formula, a measured one (COD 2100248) in space group P2_1/c, lies 32 meV per atom below the crystal.", "The magnetic order is undecided, since the lowest states are too close to rank with confidence.", "The gap depends on the order: in r²SCAN+U and on the same k-points, another state, with opposed spins and no net moment, has a gap that is 0.15 eV wider.", "The electrons with a U may settle in several states, and this is the lowest that a search found in this cell."]}, "run_times": {"this_property": ["r²SCAN+U single point with electric field gradients (20 atoms, 160 k-points, spin-polarised): 54 s on 16 vCPUs (Intel Xeon).", "r²SCAN+U single point (20 atoms, 160 k-points, spin-polarised): 60 s on 16 vCPUs (Intel Xeon).", "Together these used 30 vCPU-minutes."]}}